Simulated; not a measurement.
{"material": "amorphous Sn₆₇Al₃₃ oxide", "nominal_atomic_percent": {"Al": 11.64, "O": 64.73, "Sn": 23.63}, "how_its_cells_were_made": "The learned potential PET-MAD-S 1.6 cooled 6 melts of about 102 atoms (starting temperature 3400 to 4000 K) at 75 to 88 K/ps, with its pressure corrected to DFT's, to 45% of their starting temperature, and then to 300 K in a few ps. VASP, in r²SCAN+rVV10 without spin, then relaxed each glass's atoms and volume at 0 K. Springs kept the hot anions from pairing. So fast a quench leaves more disorder than a real glass has, and the composition may really crystallise or unmix.", "cell": "Number 3 of 6. One cell's values scatter about the glass's.", "atoms_in_the_cell": {"Al": 12, "O": 66, "Sn": 24}, "structure": {"method": "A learned potential's quench, last relaxed in r²SCAN+rVV10 by our DFT code.", "cubic_cell_side_angstrom": 10.622, "positions_angstrom": {"Al": [[1.94, 8.37, 0.93], [1.1, 5.05, 1.88], [3.2, 5.04, 7.18], [9.63, 9.6, 0.63], [4.41, 7.21, 5.44], [9.54, 7.08, 0.06], [3.09, 1.2, 7.87], [4.68, 10.45, 1.91], [2.0, 0.7, 1.81], [9.15, 3.83, 5.85], [3.44, 5.08, 3.93], [5.01, 10.25, 9.14]], "O": [[2.16, 6.8, 1.81], [9.33, 1.34, 2.75], [2.62, 4.54, 5.63], [1.54, 9.13, 3.83], [4.75, 4.04, 7.16], [10.21, 4.05, 1.75], [1.73, 4.81, 8.2], [4.29, 5.41, 9.41], [9.21, 7.57, 7.0], [8.66, 9.0, 2.02], [0.97, 6.9, 6.03], [0.22, 8.22, 0.46], [6.27, 7.7, 5.32], [2.87, 7.66, 10.18], [6.36, 1.21, 2.11], [6.43, 3.55, 3.27], [10.62, 6.27, 2.71], [1.84, 1.16, 3.6], [2.86, 1.38, 6.06], [10.19, 2.98, 9.65], [7.53, 6.39, 3.55], [8.93, 0.54, 0.12], [5.6, 7.01, 0.61], [4.95, 5.58, 4.83], [9.46, 4.54, 7.5], [7.06, 2.56, 8.75], [9.87, 5.78, 9.6], [10.6, 0.07, 5.35], [3.18, 10.31, 8.88], [1.27, 1.92, 0.66], [6.8, 5.0, 9.36], [7.81, 10.53, 4.19], [4.23, 4.9, 2.13], [4.94, 8.53, 8.69], [8.1, 3.01, 0.52], [4.03, 3.19, 4.09], [0.88, 7.86, 8.33], [5.49, 2.84, 0.24], [5.78, 8.94, 2.67], [1.86, 4.34, 3.29], [4.26, 9.01, 5.55], [2.01, 9.5, 6.63], [7.03, 9.93, 6.54], [8.58, 8.47, 10.03], [9.74, 10.12, 7.75], [3.68, 6.78, 7.09], [6.99, 10.55, 8.96], [8.67, 2.11, 6.7], [1.3, 1.61, 8.21], [7.33, 4.62, 6.09], [3.07, 6.83, 4.23], [9.85, 8.32, 4.55], [2.93, 9.74, 1.5], [3.38, 2.67, 9.0], [8.39, 6.28, 1.15], [0.26, 2.93, 5.76], [0.32, 10.37, 1.74], [6.33, 1.92, 5.41], [3.69, 1.42, 1.69], [4.98, 1.03, 7.91], [7.07, 7.22, 7.84], [1.99, 4.66, 0.37], [4.57, 0.15, 3.78], [5.42, 10.51, 0.22], [9.5, 5.52, 5.06], [8.76, 3.38, 4.14]], "Sn": [[0.13, 8.83, 6.42], [2.83, 10.32, 4.84], [2.86, 8.39, 8.22], [7.86, 6.56, 5.69], [2.01, 2.83, 4.76], [1.11, 7.2, 4.06], [6.9, 1.19, 7.22], [10.46, 1.3, 6.93], [0.17, 6.04, 7.74], [9.83, 10.07, 3.5], [7.1, 7.62, 1.98], [8.58, 4.12, 9.35], [4.84, 2.93, 2.17], [5.68, 3.83, 5.27], [3.59, 6.03, 0.61], [8.05, 8.98, 8.13], [1.56, 3.21, 9.61], [5.82, 6.79, 9.24], [7.57, 1.84, 3.63], [9.91, 2.15, 0.99], [5.25, 3.56, 9.05], [6.05, 9.61, 4.68], [8.98, 5.1, 3.03], [6.97, 1.28, 0.11]]}}, "density": {"method": "The volume that VASP's r²SCAN+rVV10 gave after the learned potential's quench.", "known_error": "It was 4% from the measured density (root mean square) in 45 oxide glasses and dense films.", "g_per_cm3": 5.86}, "thermal_conductivity": {"method": "Calculated by the harmonic theory of Allen and Feldman, in r²SCAN+rVV10 without spin, by our plane-wave PAW DFT code. That relaxed the cell's atoms again at its volume, to 0.003 eV/Å, and found its force constants by perturbation theory, at 500 eV and Γ. They were interpolated to 4×4×4 wavevectors, with the long-ranged forces of the Born charges. A mode's diffusivity sums its couplings to the others by the heat flux, and we gave that sum's delta function a Gaussian's standard deviation of 1.3 meV, which is four spacings of the lower half of the modes. The modes have Bose–Einstein statistics, and the structure is frozen at every temperature. Anharmonicity, the long free paths of sound waves, any electrons' heat and a film's interfaces are left out.", "known_error": "It usually reads low, and it failed its check on films. For about 55 bulk oxide glasses at room temperature, it gave a median 0.8 of the measured value, and 0.65 to 1.1 for eight in ten. About a quarter of those were measured as diffusivities, which we multiplied by our own heat capacities. For 19 oxide and nitride films the median was 0.8 too, but that range was 0.5 to 1.6, and it predicted the changes between one laboratory's films no better than assuming none. In–Zn and In–Ga–Zn oxides read 0.45 to 0.75, and no oxide of Hf or Zr could be checked. Other temperatures are nearly unchecked, and the cold values can be much lower still, as Si₃N₄'s was at 100 K.", "at_300_k_w_per_m_k": 0.932, "along_x_y_and_z_at_300_k_w_per_m_k": [0.939, 0.904, 0.953], "by_temperature_w_per_m_k": {"100 K": 0.421, "150 K": 0.611, "200 K": 0.754, "250 K": 0.858, "300 K": 0.932, "400 K": 1.03, "500 K": 1.08, "600 K": 1.11}}, "dielectric_response": {"method": "Perturbation theory in r²SCAN+rVV10 by our DFT code, on a shifted 2×2×2 mesh, with the ions' part from the harmonic modes at Γ. One soft mode can dominate that part in a cell.", "known_error": "These weren't themselves checked against measurements. In 356 oxide cells both constants were a median 2% above those of a method in VASP, whose static constant erred by about 25% against measured oxides. That one was 1.6 to 1.8 times too high for five of nine films with much La or Zr, and only 0.4 to 0.6 of the four highest measured constants, those of Nb₂O₅, SrTa₂O₆, LaLuO₃ and a bismuth borate.", "electronic_dielectric_constant": 3.93, "static_dielectric_constant": 11.8, "mean_born_charges_e": {"Al": 2.99, "O": -2.03, "Sn": 4.1}}, "run_times": ["r²SCAN+rVV10 relaxation, perturbation theory with a field and Allen–Feldman sums in our DFT code (102 atoms): 478 s on 16 vCPUs (AMD EPYC)."]}